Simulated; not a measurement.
{"formula": "Li4MgSeO6", "space_group": "C2", "property": "effective masses", "method": {"name": "r²SCAN without spin–orbit coupling or phonons, as the bare bands' conductivity masses, averaged over each edge's carriers at 300 K", "program": "The DFT code and BoltzTraP2 26.3.1", "known_error": "In our tests against HSE06 with spin–orbit coupling, r²SCAN's mean masses were 8% off for the electrons of 12 semiconductors and 13% off for the holes of nine, which were mostly too light."}, "notes": ["A carrier's mass is the harmonic mean over directions.", "The distance to the next band is the least at one k-point, among the states within 0.1 eV of the edge.", "Coordinates of k are in the reciprocal axes of the conventional cell.", "The remaining notes are on the crystal's structure and ground state.", "The gap in r²SCAN is typically 20 to 30% too narrow, by our tests."], "values": {"electron_mass_mₑ": 0.79, "electron_masses_by_direction_mₑ": {"at 3° from [101]": 0.6, "along b": 0.76, "at 3° from [10−1]": 1.2}, "electron_density_of_states_mass_mₑ": 0.78, "effective_density_of_conduction_states_at_300_K_per_cm3": 1.7e+19, "conduction_bottom_at": "Γ", "distance_to_the_next_conduction_band_eV": 4.21, "hole_mass_mₑ": 2.3, "hole_masses_by_direction_mₑ": {"at 2° from [101]": 1.5, "along b": 1.9, "at 2° from [10−1]": 8.2}, "hole_density_of_states_mass_mₑ": 3.1, "effective_density_of_valence_states_at_300_K_per_cm3": 1.4e+20, "valence_top_at": "zone-boundary point k = (0, 1, 0)", "distance_to_the_next_valence_band_eV": 0.01}, "structure": {"cell": {"a": 5.032, "b": 8.714, "c": 5.015, "beta": 109.86}, "sites": [["Li", "2a", 0, 0, 0], ["Li", "2a", 0, 0.3129, 0], ["Li", "2a", 0, 0.6689, 0], ["Li", "2b", 0, 0.8288, 0.5], ["Mg", "2b", 0, 0.4943, 0.5], ["Se", "2b", 0, 0.1612, 0.5], ["O", "4c", 0.2167, 0.3108, 0.7264], ["O", "4c", 0.2222, 0.1591, 0.2837], ["O", "4c", 0.2258, 0.0164, 0.7261]], "relaxed_in": "r²SCAN", "starting_structure": "a calculated one from the Open Quantum Materials Database"}, "ground_state": {"method": "r²SCAN", "program": "dft", "energy_above_hull_meV_per_atom": 0, "magnetic_order": "none"}, "run_times": {"this_property": ["r²SCAN single point with band energies (12 atoms, 100 k-points, bands at 150 k-points): 19 s on 4 vCPUs (AMD EPYC).", "r²SCAN single point with band energies, 4 runs (12 atoms, 100 k-points): from 6 s (bands at 320 k-points) to 10 s (bands at 246 k-points) on 16 vCPUs (AMD EPYC), summing to 35 s.", "BoltzTraP2, band interpolation and Boltzmann transport (12 atoms, 4 bands, 656 irreducible k-points): 12 s on 4 vCPUs (Intel Xeon).", "Together these used 11 vCPU-minutes."]}}